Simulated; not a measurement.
{"formula": "NaTlPaCl6", "space_group": "P-31c", "property": "magnetic ordering temperature, exchange couplings and magnons", "method": {"name": "r²SCAN+rVV10 fit to collinear orders' energies, with a classical Monte Carlo", "program": "The DFT code and UppASD 6.0.2", "known_error": "Our tests had too few crystals with such spins to give its error."}, "notes": ["These values belong to the calculated collinear order, which may well not be the real one, and another order would have others.", "The couplings are from the energies of collinear orders, with the relaxed crystal held. 9 runs were made, in cells of up to 36 atoms. The k-meshes have 8 to 32 points.", "The remaining notes are on the crystal's structure and ground state.", "Few compounds of Pa have been made, so a missing competing phase is likelier than usual.", "A partly filled 5f shell has several states in r²SCAN, and a calculation can end in one that is up to 0.1 eV per atom above the lowest, with another gap and another ranking of the magnetic orders.", "r²SCAN puts the filled 5f levels of protactinium too high and the empty ones too low, so the real gap may be much wider than r²SCAN's, as it was by 1.5 to 2 eV in our tests of three dioxides.", "With spin–orbit coupling a gap in r²SCAN+rVV10 is usually too narrow, so it needn't be nearer the real one than the gap without.", "r²SCAN+rVV10 can choose the wrong magnetic order, or give one to a crystal that really has none."], "caution": "Some of these results are doubtful; see the notes after them.", "structure": {"cell": {"a": 7.104, "c": 13.039}, "sites": [["Na", "2c", "1/3", "2/3", 0.25], ["Tl", "2b", 0, 0, 0], ["Pa", "2d", "2/3", "1/3", 0.25], ["Cl", "12i", 0.0131, 0.3763, 0.6334]], "relaxed_in": "r²SCAN+rVV10", "starting_structure": "a calculated one from the Alexandria database"}, "values": {"curie_temperature_K": null}, "ground_state": {"method": "r²SCAN+rVV10", "program": "dft", "energy_above_hull_meV_per_atom": 18, "magnetic_order": "ferromagnetic", "kind_of_order_is_decided_in_this_method": false}, "notes_on_the_results": {"notes": ["Because of the f moments of Pa, none of the figures below is given as a value.", "They are fitted to E = −Σ J e·e over pairs of unit vectors, so a positive J favours parallel spins. There are 2 couplings, out to 7.7 Å, which take in those of longer bonds. The fit misses the energies by 0.00 meV per spin, where those energies span 0.05 meV per spin. The spins are Pa 1.0 μB, by the orders' net moments. Spin–orbit coupling is left out, and the functional describes the f moments of Pa badly, so what follows may be far from the truth.", "No coupling reaches 0.01 meV, so its spins are as good as free, and there are no values.", "The remaining notes are on the crystal's structure and ground state.", "The ground state's moments on protactinium are the spins alone, without the orbital moments that spin–orbit coupling brings. The real moments on protactinium, and their order, may be quite different, or they may vanish.", "The magnetic order is undecided, since the lowest states are too close to rank with confidence. The spins lie 7.1 Å or more apart and hardly couple, so they would be paramagnetic at all but the lowest temperatures."]}, "run_times": {"this_property": ["r²SCAN+rVV10 single point, 2 runs (18 atoms, 32 k-points, spin-polarised): 21 to 23 s each on 4 vCPUs (AMD EPYC).", "r²SCAN+rVV10 single point, 7 runs (36 atoms, spin-polarised): from 18 s (16 k-points) to 38 s (12 k-points) on 16 vCPUs, summing to 3.2 min.", "Together these used 55 vCPU-minutes."]}}